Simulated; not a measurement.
{"formula": "Ir2S3", "space_group": "Pbcn", "property": "point defect", "of": {"defect": "S vacancy", "site": ["S", "4c", 0, 0.5452, 0.25]}, "method": {"name": "DD-RSH-CAM supercell at one k-point, with the atoms held where r²SCAN left them after a search in PBEsol, and corrected for its size", "program": "VASP 6.6.1, with our DFT code for the band gap and the permittivities, our DFT code for the step to the valence-band top, and pydefect 0.10.1 for the correction", "known_error": "Seven anion vacancies' levels were 0.2 eV from measured ones on average. Any check of this hybrid's levels against measurement, here or in the notes, used r²SCAN's step from the supercell's highest filled level to the valence-band top. None was repeated with the hybrid's own step, which is used here. That step is calculated in our DFT code, and is taken to be the same in VASP."}, "caution": "Some of these results are doubtful; see the notes after them.", "values": {"host_band_gap_eV": 1.59, "stable_charges": null, "transition_levels": [{"charges": "+1/0", "above_valence_band_eV": null, "below_conduction_band_eV": null}, {"charges": "0/-1", "above_valence_band_eV": 1.11, "below_conduction_band_eV": 0.48}, {"charges": "-1/-2", "above_valence_band_eV": 1.35, "below_conduction_band_eV": 0.24}]}, "structure": {"cell": {"a": 8.502, "b": 6.027, "c": 6.167}, "sites": [["Ir", "8d", 0.1078, 0.2493, 0.0297], ["S", "4c", 0, 0.5452, 0.25], ["S", "8d", 0.1502, 0.1093, 0.391]], "relaxed_in": "r²SCAN", "starting_structure": "a calculated one from the Materials Project"}, "ground_state": {"method": "r²SCAN", "program": "our DFT code", "energy_above_hull_meV_per_atom": 0, "magnetic_order": "none"}, "notes_on_the_results": {"notes": ["Charges from +2 to −2 were calculated, in a supercell of 80 atoms whose images lie 12.1 Å apart. There, at one mean-value k-point, away from Γ, VASP relaxed 14 defect structures with PBEsol, and then, with r²SCAN, the best at each charge that the defect held. A relaxation stops, often at its first step in the second functional, once it is predicted to gain under 4 meV more in the first or 8 meV in the second, and that gain is counted. One that runs out of steps may have up to 50 meV left. The size correction (after Kumagai and Oba) uses a static permittivity of 16.7 to 18.4 by axis. Of two sites it is on the one that is lowest at a charge of +2, by 0.33 eV in PBEsol. Its other charges were started only there, and on another site its levels may differ.", "VASP then ran DD-RSH-CAM on five of the defect's structures and on the perfect cell, with the atoms held. Those are the states that were stable in r²SCAN or might become so, and the hybrid hasn't tested any other charge. The valence-band top is the perfect cell's highest level, moved by DD-RSH-CAM's own step from its k-point to the true top, and the gap of 1.6 eV is DD-RSH-CAM's by our DFT code. These values leave out spin–orbit coupling, which narrows the ground state's gap by 0.04 eV. The step from the perfect cell's highest filled level to the valence-band top is 0.36 eV, by two DD-RSH-CAM runs in our DFT code on r²SCAN's structures: the perfect supercell at its one k-point, and the crystal's own cell on a k-mesh. Having only one k-point shifts that level, usually downwards through the exact exchange, and counting the step from it cancels that error. DD-RSH-CAM's share of exact exchange falls from 100% at short range to 6% at long range, which is the inverse of the crystal's electronic permittivity, and is half way between at 0.3 Å. Where a band edge is made of d levels whose shell isn't full, DD-RSH-CAM's gap can be far too wide: by 1 to 3 eV in the monoxides from MnO to NiO (Liu et al., 2020, J. Phys.: Condens. Matter 32, 015502). In our tests it is 0.7 eV too wide in TiO₂, whose shell is empty, and in LiCoO₂, whose cobalt has no moment, it is 6.5 eV where HSE06 gives 4.2.", "A carrier is widely spread in the hybrid. In so small a cell its exchange with itself and the size correction then make its level too deep, so that isn't settled.", "As the Fermi level rises through the gap, the defect's charge seems to go from +1 to 0, then −1, then −2. (+1/0) isn't settled, and came out 0.16 eV above the valence-band top and 1.43 eV below the conduction-band bottom. (0/−1) lies 1.11 eV above the valence-band top and 0.48 eV below the conduction-band bottom. (−1/−2) lies 1.35 eV above the valence-band top and 0.24 eV below the conduction-band bottom.", "At a charge of +1, with one unpaired electron and 36% of the atoms' spin on two Ir, its 4 nearest Ir (at first 2.31 to 2.42 Å away) move by under 0.05 Å on average. At a charge of 0, its 4 nearest Ir (at first 2.31 to 2.42 Å away) move about 0.05 Å inwards. At a charge of −1, with one unpaired electron and 57% of the atoms' spin on two Ir, its 4 nearest Ir (at first 2.31 to 2.42 Å away) move about 0.05 Å inwards. At a charge of −2, its 4 nearest Ir (at first 2.31 to 2.42 Å away) move by up to 0.9 Å inwards.", "At a charge of +1 a carrier has a wide orbital, which in so small a cell gains up to 0.11 eV too much by exchange with itself, so it may be bound that much less.", "That near the conduction-band bottom, and at so high a charge, (−1/−2) may not lie in the gap at all, given the error of the correction for the cell's size.", "Another form of this crystal is 1 meV per atom lower, so this one may be unstable to a distortion that this supercell can't hold.", "The remaining notes are on the crystal's structure and ground state.", "At its size, the gap in r²SCAN is typically 20 to 40% too narrow, by our tests, and can be under half the real one."]}, "run_times": {"this_property": ["Our DFT code, r²SCAN DFPT permittivity and Born charges with their ground state (20 atoms, 72 k-points, further k-points of its own for the field's response): 71 s on 16 vCPUs (AMD EPYC).", "Our DFT code, RPA@r²SCAN dielectric matrix at one q-point with its ground state (20 atoms, 2 k-points, 1,318 empty bands, 150 eV screening cutoff): 34 s on 16 vCPUs (AMD EPYC).", "Our DFT code, DD-RSH-CAM single point (20 atoms, 64 k-points): 4.1 min on 16 vCPUs (AMD EPYC).", "Our DFT code, DD-RSH-CAM's screened stand-in single point with band energies (20 atoms, 64 k-points, bands at 3 k-points): 6.2 min on 16 vCPUs (AMD EPYC).", "Our DFT code, r²SCAN single point (20 atoms, 36 k-points): 16 s on 4 vCPUs (AMD EPYC).", "Our DFT code, HSE06 single point with band energies (20 atoms, 64 k-points, bands at 3 k-points): 4.0 min on 16 vCPUs (AMD EPYC).", "Our DFT code, r²SCAN single point with band energies (20 atoms, 64 k-points, bands at 4 k-points): 18 s on 4 vCPUs (AMD EPYC).", "Our DFT code, r²SCAN DFPT Γ-point phonons, permittivity and Born charges with their ground state (20 atoms, 72 k-points, further k-points of its own for the field's response): 2.4 min on 16 vCPUs (AMD EPYC).", "pydefect, finite-size charge corrections, 19 runs: 2 to 4 s each on 4 vCPUs, summing to 48 s.", "Our DFT code, DD-RSH-CAM single point of the perfect supercell for the step to the valence-band top (80 atoms, 1 k-point): 42 s on 16 vCPUs (Intel Xeon).", "Our DFT code, DD-RSH-CAM single point with band edges for the step to the valence-band top (20 atoms, 48 k-points): 46 s on 16 vCPUs (Intel Xeon).", "Its runs, timed or not, include those on the perfect crystal, and the semilocal search for the defect's structures."]}}